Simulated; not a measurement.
{"formula": "La5NiGa2", "space_group": "Pbam", "property": "surface energy and work function", "of": {"face": "(1 1 0)", "termination": "half a plane of Ni, with La at 0.43 Å beneath it as cut"}, "method": {"name": "r²SCAN on a slab", "program": "dft", "known_error": "In our r²SCAN tests, work functions were 0.2 eV too low on average and up to 0.7 (37 faces of 16 crystals), and five elements' mean surface energies within 21% of measurement; compounds' are untested."}, "notes": ["The slab has no spin, so any moment that Ni would take up at the face is left out.", "The surface stress is rough: in our test on one face of a metal, it went from 0.8 to 1.9 N/m with the mesh and the thickness.", "The cut leaves half of one plane on each side, and a face that ends in a whole plane can have very different values.", "The slab is bare and stoichiometric. A learned potential (PET-OMat) chose its cut and starting positions, from which r²SCAN relaxed it, with its middle held. A reconstruction may have been missed, and no other thickness was tried."], "caution": "Some of these results are doubtful; see the notes after them.", "structure": {"cell": {"a": 7.858, "b": 12.279, "c": 4.815}, "sites": [["La", "2a", 0, 0, 0], ["La", "4g", 0.1366, 0.2979, 0], ["La", "4h", 0.1809, 0.5801, 0.5], ["Ni", "2c", 0, 0.5, 0], ["Ga", "4h", 0.0814, 0.8366, 0.5]], "relaxed_in": "r²SCAN", "starting_structure": "a calculated one from the Alexandria database", "slab": {"atoms": 64, "thickness_A": 13.2, "surface_cell": {"a": 9.63, "b": 14.58, "gamma": 90.0}}}, "values": {"surface_energy_J_per_m2": 0.86, "work_function_eV": 2.75, "tensile_surface_stress_averaged_over_directions_N_per_m": 0.8, "outer_atoms_move_out_from_slab_middle_A": {"Ni": {"least": -1.96, "greatest": -0.73}}}, "ground_state": {"method": "r²SCAN", "program": "dft", "energy_above_hull_meV_per_atom": 25, "magnetic_order": "none"}, "notes_on_the_results": {"notes": ["Relaxing forms new La–Ni bonds of 2.46 Å in place of severed ones.", "It moves Ni atoms by up to 2.8 Å, so the values are of a face that has rearranged, and may no longer end as it was cut.", "The cut breaks 11.4 La–La (3.46 to 3.78 Å), 11.4 La–Ni (2.70 to 3.93 Å) and 8.5 La–Ga (3.25 to 3.31 Å) bonds per nm², for the two new faces together.", "Another cut of this face gives 0.87 J/m², as the mean of its two sides.", "Another cut of this face, which the learned potential puts about as low or lower, wasn't calculated to the end or failed a check."]}, "run_times": {"this_property": ["The learned potential PET-OMat, first guess at the structure, which DFT may not use (16 atoms): 13 s on 4 vCPUs (AMD EPYC).", "The learned potential PET-OMat, screening and relaxations of candidate slabs, 4 runs (at most 112 atoms): from 68 s (1 face) to 8.7 min (14 faces) on 16 vCPUs (AMD EPYC), summing to 14 min.", "r²SCAN relaxation in a fixed cell, 6 runs (cell with vacuum): from 84 s (32 atoms, 24 k-points, 10 steps) to 13 min (64 atoms, 12 k-points, 14 steps) on 16 vCPUs, summing to 28 min.", "r²SCAN single point, 11 runs: from 37 s (32 atoms, 252 k-points) to 4.8 min (64 atoms, 24 k-points, cell with vacuum) on 16 vCPUs, summing to 24 min.", "Together these used 18 vCPU-hours.", "These runs were for 6 cuts of its faces together."]}}